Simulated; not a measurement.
{"formula": "Ba3MgIr2O9", "space_group": "P-3m1", "property": "Bader charges", "method": {"name": "r²SCAN, with Bader's analysis of the density", "program": "our DFT code", "known_error": "In our tests on over 100 crystals, our DFT code's and VASP's mean charges of an element differed by 0.01 e in the median, and by about 0.3 e at most, in perchlorates, where our DFT code's match a calculation with all the electrons."}, "notes": ["Sites are numbered by element in the order of the structure's list, and are given only where an element's atoms differ by 0.05 e or more.", "A Bader charge is not an oxidation state: in a salt it's usually smaller, and in an alloy it also counts how the atoms share the space.", "Our own script averages the atoms' charges, and gives any maximum of the density on a bond between two like atoms of a non-metal or metalloid to those atoms.", "Electrons between the atoms, as in an electride, count as an atom's unless the density has a maximum there.", "The values leave out spin–orbit coupling.", "The remaining notes are on the crystal's structure and ground state.", "Without a U, r²SCAN can turn an insulating oxide or halide with moments into a metal.", "The magnetic orders were compared without spin–orbit coupling, which is strong on Ir, and can change which is lowest.", "r²SCAN can give a metal moments that are too large, or that the real one lacks, and can choose the wrong order."], "caution": "The crystal's structure or ground state is in some doubt; see the notes after the results.", "structure": {"cell": {"a": 5.705, "c": 6.996}, "sites": [["Ba", "1a", 0, 0, 0], ["Ba", "2d", "1/3", "2/3", 0.3388], ["Mg", "1b", 0, 0, 0.5], ["Ir", "2d", "1/3", "2/3", 0.833], ["O", "3e", 0.5, 0, 0], ["O", "6i", 0.1726, 0.8274, 0.6748]], "relaxed_in": "r²SCAN", "starting_structure": "a calculated one from the Alexandria database"}, "values": {"mean_charges_e": {"Ba": 1.59, "Mg": 1.78, "Ir": 2.0, "O": -1.17}, "charges_of_unlike_sites_e": {"O1": -1.12, "O2": -1.2}, "mean_basin_volumes_Å3": {"Ba": 20.7, "Mg": 4.7, "Ir": 11.0, "O": 12.0}}, "ground_state": {"method": "r²SCAN", "program": "our DFT code", "energy_above_hull_meV_per_atom": 9, "magnetic_order": "antiferromagnetic"}, "notes_on_the_results": {"notes": ["The remaining notes are on the crystal's structure and ground state.", "The Ir ions lie on a symmetry axis and, by a rough count from the net moment, may have their d level partly filled, and no run started from a Jahn–Teller distortion that alternates from ion to ion. So r²SCAN could have missed a gap that needs such a distortion, or an order of the orbitals or charges.", "Spin–orbit coupling takes the ground state's density of states at the Fermi level from 0.17 to 0.23 per eV per atom.", "By the formula's charges, its Ir has four 5d electrons, and in an octahedron spin–orbit coupling usually leaves such an ion with no moment (J = 0). So the real crystal may well have no moments on Ir, and no order of them. In our tests K₂OsBr₆ and Ba₂YIrO₆ kept their moments even with the coupling, though both are really non-magnetic (Warzanowski et al., doi:10.1103/PhysRevB.108.125120, 2023; and Hammerath et al., arXiv:1707.06027, 2017)."]}, "run_times": {"this_property": ["Our DFT code, r²SCAN single point with Bader charges (30 atoms, 288 k-points, spin-polarised): 36 s on 16 vCPUs (AMD EPYC)."]}}